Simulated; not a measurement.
{"formula": "Na2CuNiF7", "space_group": "Imma", "property": "band gap", "method": {"name": "HSE06, without phonons or spin–orbit coupling", "program": "dft", "known_error": "In our tests on 44 magnetic insulators of 3d metals, HSE06 missed the measured gap, mostly an edge of absorption, by 0.7 eV on average, and was usually too wide."}, "notes": ["The least direct gap is taken within one spin.", "HSE06's band edges were sought on its k-mesh, at points where the ground state's bands lie at or near their edges, and where its own levels pointed to a narrower gap. So a place that symmetry doesn't fix is usually taken from those bands, and is only rough.", "Coordinates of k are in the reciprocal axes of the conventional cell.", "The remaining notes are on the crystal's structure and ground state.", "r²SCAN+U can choose the wrong magnetic order, or give one to a crystal that really has none."], "structure": {"cell": {"a": 7.107, "b": 10.141, "c": 7.346}, "sites": [["Na", "4a", 0, 0, 0], ["Na", "4c", 0.25, 0.25, 0.25], ["Cu", "4b", 0, 0, 0.5], ["Ni", "4d", 0.25, 0.25, 0.75], ["F", "4e", 0, 0.25, 0.8606], ["F", "8h", 0, 0.0911, 0.2722], ["F", "16j", 0.1974, 0.1155, 0.5654]], "relaxed_in": "r²SCAN+U (U = 2.4 eV on Ni)", "starting_structure": "a guess, made by putting other elements into another crystal's structure, and relaxing or resizing it with learned potentials"}, "values": {"band_gap_eV": 1.85, "gap_type": "indirect", "valence_top_at": "zone-boundary point k = (0, 1, 0)", "conduction_bottom_at": "near k = (0.59, 0, 0)", "least_direct_gap_eV": 1.97, "least_direct_gap_at": "zone-boundary point k = (0, 1, 0)", "sizes_of_the_largest_moments_within_atomic_spheres_μB": {"Ni": 1.69, "Cu": 1.26, "F": 0.12}}, "ground_state": {"method": "r²SCAN+U", "program": "dft", "energy_above_hull_meV_per_atom": 0, "band_gap_eV": 0.81, "magnetic_order": "ferrimagnetic"}, "notes_on_the_results": {"notes": ["Both edges belong to the spin of the negative moments."]}, "run_times": {"this_property": ["HSE06 single point with band energies (22 atoms, 3×3×3 k-mesh, bands at 7 k-points, spin-polarised): 68 s on 16 vCPUs (Intel Xeon)."]}}